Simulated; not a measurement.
{"formula": "HgCd2S3", "space_group": "Cc", "property": "doping limits", "method": {"name": "r²SCAN+rVV10 supercells of the charged native defects, at one k-point, corrected for their size, and set against HSE06's band edges", "program": "VASP 6.6.1, with our DFT code for the band edges and the permittivity, and pydefect 0.10.1 for the correction", "known_error": "Where two crystals' limits differed by 0.75 eV or more, the one with the lower value had reached the higher measured carrier density in 26 of 26 p-type pairs, mostly against three oxides, and 36 of 47 n-type ones, and in wide gaps the limits can be too hopeful by 0.7 eV or more."}, "notes": ["The limits are from vacancies of Hg, Cd and S; interstitial Hg, Cd and S; the antisites S on Hg, S on Cd, Hg on S and Cd on S. Net charges are in brackets, with any spin. With its electrons paired, each is taken at its usual charges, or, if it has none, at growing charges of both signs, up to one that is too great for it, and beyond 4 only as far as its ions' full charges lead. Unpaired electrons are tried where one of those states has a level for them. A listed state needn't be the defect's stable one anywhere in the gap, and at a high charge may include carriers that the host traps beside it. The supercell has 48 atoms, and its images lie 11.0 Å apart. There, at one mean-value k-point, away from Γ, VASP relaxed 81 defect structures with PBEsol, and then, with r²SCAN+rVV10, each defect's best at each charge that it held. A relaxation stops, often at its first step in the second functional, once it is predicted to gain under 4 meV more in the first or 8 meV in the second, and that gain is counted. One that runs out of steps may have up to 50 meV left. The size correction (after Kumagai and Oba) uses a static permittivity of 11.8 to 12.6 by axis.", "A limit is the Fermi level at which the first of these native defects costs nothing, and says nothing of whether a dopant dissolves or is shallow.", "The remaining notes are on the crystal's structure and ground state.", "Without spin–orbit coupling, a narrow gap in r²SCAN+rVV10 of a compound of Sb, Te, Hg or Tl can be too wide as well as too narrow."], "values": {"host_band_gap_eV": 1.52, "p_type_limit_above_valence_band_eV": 0.0, "n_type_limit_below_conduction_band_eV": -0.53, "growth_for_these_limits": "the best for each doping"}, "structure": {"cell": {"a": 7.182, "b": 12.436, "c": 7.188, "beta": 109.53}, "sites": [["Hg", "4a", 0, 0.0841, 0], ["Cd", "4a", 0.0001, 0.25, 0.5002], ["Cd", "4a", 0.4985, 0.0829, 0.5002], ["S", "4a", 0.3729, 0.4159, 0.123], ["S", "4a", 0.3739, 0.2483, 0.6266], ["S", "4a", 0.3774, 0.0837, 0.1266]], "relaxed_in": "r²SCAN+rVV10", "starting_structure": "a calculated one from the Alexandria database"}, "ground_state": {"method": "r²SCAN+rVV10", "program": "our DFT code", "energy_above_hull_meV_per_atom": 18, "magnetic_order": "none"}, "notes_on_the_results": {"notes": ["Aligned by the mean electrostatic potential, HSE06's valence-band top lies 0.35 eV below r²SCAN+rVV10's, and its conduction-band bottom 0.28 eV above r²SCAN+rVV10's, whose gap is 0.89 eV with the supercell's settings. These values leave out spin–orbit coupling, which hardly changes the ground state's gap. The chemical potentials are bounded by the crystal's competing phases, calculated in our DFT code with r²SCAN+rVV10 at 0 K. Any lower form of its own formula is ignored. These energies put the crystal 18 meV per atom above its competing phases of other formulas, which is within the functional's error, so it is taken as level with them, which narrows the chemical potentials' range or fixes them.", "p-type limit: 0.00 eV, counted from the valence-band top into the gap. With the Fermi level there, interstitial Cd (2+) costs nothing. By HSE06's edges that is too near the edge to tell whether p-type doping is hindered. This is with chemical potentials, counted from the elements at 0 K, of −0.48 eV for Hg, −1.57 eV for Cd and 0.00 eV for S, in equilibrium with elemental S, solid CdS from the Materials Project and solid HgS from the Materials Project.", "In that growth, with the Fermi level at the valence-band top, the formation energies, in the order in which the donors would pin it, are 0.00 eV for interstitial Cd (2+), 0.18 eV for interstitial Hg (2+), 0.28 eV for the S vacancy (2+), 0.39 eV for Hg on S (2+), 1.60 eV for Cd on S (4+), 0.95 eV for S on Cd (2+), 1.80 eV for Cd on S (3+, spin 1/2), 1.23 eV for S on Hg (2+), 2.00 eV for Cd on S (2+), 1.16 eV for S on Cd (+, spin 1/2) and 1.38 eV for S on Hg (+, spin 1/2). Interstitial Cd (2+) has 4 S at 2.52 to 2.57 Å.", "n-type limit: −0.53 eV, counted from the conduction-band bottom into the gap, and so inside the band. Only with the Fermi level there would the Cd vacancy (2−) cost nothing. This is with chemical potentials, counted from the elements at 0 K, of 0.00 eV for Hg, −1.09 eV for Cd and −0.48 eV for S, in equilibrium with elemental Hg, solid CdS from the Materials Project and solid HgS from the Materials Project.", "In that growth, with the Fermi level at the conduction-band bottom, the formation energies, in the order in which the acceptors would pin it, are 1.05 eV for the Cd vacancy (2−), 1.13 eV for the Hg vacancy (2−), 1.91 eV for the S vacancy (2−), 3.21 eV for Hg on S (2−), 1.76 eV for the S vacancy (−, spin 1/2), 3.55 eV for interstitial S (2−), 7.48 eV for Cd on S (4−), 3.90 eV for Cd on S (2−), 2.76 eV for Hg on S (−, spin 1/2) and 3.19 eV for interstitial S (−, spin 1/2). Where a defect costs more at a greater charge, by these energies it never takes that charge with the Fermi level in the gap. For Hg on S (4−) there is only a rough estimate from PBEsol, by which it would pin the Fermi level later. Around the Cd vacancy (2−), its 4 nearest S (at first 2.53 Å away) move about 0.25 Å inwards.", "S on Hg (4+), S on Hg (3+), S on Cd (4+), S on Cd (3+), Hg on S (4+) and Hg on S (3+) are left out, since each doesn't hold that charge here, and takes electrons from the valence band or from distant atoms. Hg on S (3−), Cd on S (−) and Cd on S (3−) are left out, since each doesn't hold that charge here, and gives electrons to the conduction band or to distant atoms. Whether a defect holds a charge was tested only in PBEsol or r²SCAN, so a state that is left out might be held with the Fermi level between r²SCAN's band edge and HSE06's. Both limits lie beyond r²SCAN's own band edges, so such a state could pin the Fermi level sooner. A hole or an electron in a wide orbital that is made of a band's own states is taken to move with that band's edge from r²SCAN to HSE06. The formation energies above include that change, which is 0.56 eV for Cd on S (4−)."]}, "run_times": {"this_property": ["Our DFT code, r²SCAN single point, 2 runs (12 atoms): 10 s (32 k-points) and 32 s (135 k-points) on 4 vCPUs (AMD EPYC).", "Our DFT code, r²SCAN single point with band energies (12 atoms, 84 k-points, bands at 150 k-points): 22 s on 16 vCPUs (AMD EPYC).", "Our DFT code, r²SCAN single point with band energies, 2 runs (12 atoms): 18 s (4×4×4 k-mesh, bands at 4 k-points) and 33 s (84 k-points, bands at 5 k-points) on 4 vCPUs (AMD EPYC).", "Our DFT code, HSE06 single point (12 atoms, 63 k-points): 2.4 min on 16 vCPUs (AMD EPYC).", "Our DFT code, r²SCAN DFPT Γ-point phonons, permittivity and Born charges with their ground state (12 atoms, 84 k-points, 288-point k-mesh for the density and further k-points of its own for the field's response): 5.0 min on 16 vCPUs (AMD EPYC).", "pydefect, finite-size charge corrections, 103 runs: 1 to 3 s each on 4 vCPUs, summing to 4.2 min.", "Its runs, timed or not, include those on the perfect crystal, and any on an element, but not those behind its hull of competing phases."]}}